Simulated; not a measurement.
{"formula": "ZrTe", "space_group": "P-6m2", "property": "dilute substitutional solute", "of": {"solute": "Cu"}, "method": {"name": "r²SCAN supercell, relaxed in a fixed cell and corrected for its strain", "program": "dft", "known_error": "In pure non-magnetic metals, plain r²SCAN missed 22 measured heats of solution by 0.13 eV on average and up to 0.5, 32 changes of volume by 0.6 Å³ and up to 3.8, with transition metals' the worst, and 18 bindings with a vacancy by 0.07 eV and up to 0.2, and all three heats at saturation were 0.3 to 0.7 eV too high; no compound was checked."}, "notes": ["One atom of Cu took the place of one of Zr or Te in a supercell of 54 atoms that repeats every 11.4 Å, and the atoms were relaxed in the fixed cell. Each of two unlike sites was calculated.", "The values leave out spin–orbit coupling."], "caution": "Some of these results are doubtful; see the notes after them.", "structure": {"cell": {"a": 3.806, "c": 3.869}, "sites": [["Zr", "1a", 0, 0, 0], ["Te", "1d", "1/3", "2/3", 0.5]], "relaxed_in": "r²SCAN", "starting_structure": "a measured one from the Crystallography Open Database"}, "values": {"replaces": "Zr", "heat_of_solution_from_its_element_eV": 1.64, "chemical_potential_of_the_replaced_atom_for_that_heat_from_its_element_eV": -0.74, "heat_of_solution_at_saturation_eV": 1.66, "change_of_volume_Å3_per_solute_atom": 5.8}, "ground_state": {"method": "r²SCAN", "program": "dft", "energy_above_hull_meV_per_atom": 0, "magnetic_order": "none"}, "notes_on_the_results": {"notes": ["Its heat of solution on Zr is 1.64 eV, counted from fcc Cu (space group Fm-3m). That is for the growth of the host that favours the solute most, with a chemical potential, counted from the element at 0 K, of −0.74 eV for Zr, in equilibrium with solid Zr₃Te₄ (structure by analogy). The heat would be 2.12 eV on Te, in the growth that favours each. So those differences needn't be site preferences. The Cu prefers the site of Zr to that of Te by 0.89 eV where the host is grown poorest in Zr, and the site of Zr to that of Te by 0.08 eV where it is poorest in Te. At saturation the heat on Zr is 1.66 eV, with chemical potentials, counted from the elements at 0 K, of −0.02 eV for Cu and −0.74 eV for Zr, in equilibrium with solid Zr₃Te₄ (structure by analogy) and solid Zr₁₄Cu₅₁ from the Materials Project. That heat depends on how stable solid Zr₃Te₄ really is, for which only a predicted structure was used. The higher the heat at saturation, the less dissolves.", "With the Cu on Zr, relaxing moves the nearest atoms: 6 Te by 0.02 Å inwards on average. The Cu ends 1.46 Å off the site, and as nearest neighbours has 2 Zr at 2.70 Å and 4 Te at 2.74 Å. By the cell's stress and the host's bulk modulus, each atom of Cu would swell the crystal by 5.8 Å³, or 24% of a mean atom's volume. The Cu itself has next to no moment. The cell has a net moment of 1.59 μB. The host's largest moments, up to 0.17 μB, are on 4 Zr at 3.8 Å from the solute's site. The heat is that of this magnetic state, though a real metal may screen such moments, and the functional may overstate them.", "On Te the Cu would change the volume by −6.5 Å³, and has 6 Zr at 2.84 Å.", "No site between the atoms was calculated. Each cell was relaxed again after the Cu had been pushed 0.3 Å off its place, so that no symmetry could hold it. That lowered the cell's energy by 0.78 eV for the lone Cu on Zr, and the results above are for that form. A lower form may still have been missed. Zero-point motion and the entropy of vibrations are left out.", "Only the neutral solute was calculated. The host's bands only touch or overlap slightly, so the real crystal may have a gap, and a charged solute may then cost less.", "The remaining notes are on the crystal's structure and ground state.", "The ground state's bands, in r²SCAN, touch or overlap only slightly, and that functional can close a real gap."]}, "run_times": {"this_property": ["Choice of a supercell: 4 s on 16 vCPUs (AMD EPYC).", "r²SCAN single point, 3 runs (2 atoms, 15×15×15 k-mesh): 7 to 9 s each on 4 vCPUs (AMD EPYC), summing to 25 s.", "r²SCAN single point, 6 runs (54 atoms): from 67 s (3×3×3 k-mesh, spin-polarised) to 11 min (5×5×5 k-mesh, spin-polarised) on 16 vCPUs (AMD EPYC), summing to 19 min.", "r²SCAN relaxation in a fixed cell, 8 runs (54 atoms, 3×3×3 k-mesh): from 42 s (4 steps) to 4.7 min (spin-polarised, 5 steps) on 16 vCPUs (AMD EPYC), summing to 14 min.", "Together these used 8.9 vCPU-hours.", "Its runs, timed or not, include those on the perfect crystal, but not any shared ones behind its elements' energies and its competing phases."]}}